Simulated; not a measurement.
{"formula": "Mg2Mo3O8", "space_group": "P6_3mc", "property": "relaxed structure and formation energy", "method": {"name": "r²SCAN+U (U = 2.7 eV on Mo)", "program": "our DFT code", "known_error": "On oxides and halides with a U in our tests, it missed measured formation enthalpies by 0.03 eV per atom and volumes by 1% on average. Its competing phases and elements may have used any of our builds. Put on one zero, their energies agreed within 0.13 meV per atom in nine of ten, but about one magnetic run in fifty ended in another state."}, "notes": ["A learned potential took the relaxation's first steps, and DFT finished it. No distortion of lower symmetry was looked for, except any that an order of spins or orbitals brings, so the crystal may be unstable against one.", "The hull is built from a list of measured and predicted phases of these elements, in the same method. Most of those were relaxed by a learned potential and then loosely by DFT, which in a few left the potential's cell as it was.", "The energies of the metals with a U, and of O₂, F₂ and Cl₂, each have a shift that is fitted to measured formation enthalpies.", "A label such as Mg1 counts that element's sites, in the structure's order.", "The formation energy is relative to hcp Mg, Mo's fitted energy and O₂'s fitted energy.", "In r²SCAN+U, our DFT code puts Mo₂O₃, of which our lists have no measured sample, 0.2 eV per Mo below a mixture of Mo and MoO₂, with the metal at its fitted energy. VASP, whose U acts on other orbitals, puts it 0.1 eV above. So the energy of a reaction in which trivalent Mo changes its valence is unsure by a few tenths of an eV per Mo, which can bear on the energy above the hull.", "In our tests on oxides, the gap in r²SCAN with a U missed measured ones by 0.5 eV on average, and was about as often too wide as too narrow."], "caution": "Some of these results are doubtful; see the notes after them.", "values": {"formation_energy_eV_per_atom": -2.29, "energy_above_hull_meV_per_atom": 68, "band_gap_eV": 2.5, "gap_is_direct": true, "least_direct_gap_eV": 2.5, "density_g_per_cm3": 5.41, "volume_Å3_per_atom": 10.97, "magnetic_order": "none", "dimensions_of_bonding": 3, "is_polar": true, "nearest_neighbours_Å": {"Mo–O": 1.95, "Mg–O": 1.96}, "neighbours": {"Mg1": "4 O at 1.96 Å [MgO₄ tetrahedron, angles 105 to 114°]", "Mg2": "6 O (3 at 2.05 and 3 at 2.11 Å) [MgO₆ octahedron, angles 78 to 96°]", "Mo": "6 O at 1.95 to 2.15 Å and 2 Mo at 2.52 Å [MoO₆ octahedron, angles 79 to 101°]", "O1": "3 Mo at 2.03 Å", "O2": "1 Mg at 1.96 Å and 3 Mo at 2.15 Å", "O3": "2 Mo at 1.95 Å and 1 Mg at 2.05 Å", "O4": "2 Mg at 1.96 and 2.11 Å and 2 Mo at 2.08 Å"}, "shortest_distances_of_other_pairs_Å": {"Mg–Mo": 3.2, "Mg–Mg": 3.39}, "lowest_mixture_of_other_formulas": [{"formula": "MoO2", "space_group": "P4_2/mnm", "share_of_atoms": 0.692, "formation_energy_eV_per_atom": -2.052, "structure_is_from": "the Materials Project"}, {"formula": "MgO", "space_group": "Fm-3m", "share_of_atoms": 0.308, "formation_energy_eV_per_atom": -3.047, "structure_is_from": "the Materials Project"}], "energy_above_that_mixture_meV_per_atom": 68}, "measured": ["Measured at an unlisted temperature: a = 5.763 Å and c = 9.877 Å (Abe et al., Journal of Solid State Chemistry, 2009; COD 1563738). The relaxed volume is 0.4% larger. In the measured cell, the relaxed fractional coordinates put every atom within 0.01 Å of its measured place.", "Measured: volume 10.93 Å³/atom (293 K, diffraction)."], "structure": {"cell": {"a": 5.764, "c": 9.91}, "sites": [["Mg", "2b", "1/3", "2/3", 0], ["Mg", "2b", "1/3", "2/3", 0.4347], ["Mo", "6c", 0.1456, 0.8544, 0.6964], ["O", "2a", 0, 0, 0.0532], ["O", "2b", "1/3", "2/3", 0.8021], ["O", "6c", 0.1677, 0.8323, 0.3128], ["O", "6c", 0.4873, 0.5127, 0.5801]], "relaxed_in": "r²SCAN+U (U = 2.7 eV on Mo)", "before_relaxation": {"source": "a measured one from the Crystallography Open Database", "space_group": "P6_3mc", "cell": {"a": 5.763, "c": 9.877}, "sites": [["Mg", "2b", "1/3", "2/3", 0], ["Mg", "2b", "1/3", "2/3", 0.4347], ["Mo", "6c", 0.1462, 0.8538, 0.6963], ["O", "2a", 0, 0, 0.0539], ["O", "2b", "1/3", "2/3", 0.8024], ["O", "6c", 0.1674, 0.8326, 0.313], ["O", "6c", 0.4874, 0.5126, 0.5796]]}}, "notes_on_the_results": {"notes": ["Through its 4 O, Mg1 shares corners with 3 Mg (Mg–O–Mg 113°) and 9 Mo. Through its 6 O, Mg2 shares edges with 3 Mo, and corners with 3 Mg (Mg–O–Mg 113°) and 6 Mo. Through its 6 O, Mo shares edges with 1 Mg and 4 Mo, and corners with 5 Mg.", "Another structure of this formula, one from the Materials Project in space group P1, lies 47 meV per atom above the crystal.", "The relaxed crystal is itself among the listed phases, one from our own calculations.", "No moments survive from a start with parallel spins.", "Occupations of the d shells' natural orbitals, out of 1 for each spin, with U = 2.7 eV on Mo: Mo, 0.62, 0.57, 0.35, 0.32, 0.28 in both spins.", "The band gap is direct, at a point near k = (0.43, 0, 0). Here k is in the reciprocal axes of the conventional cell.", "A U works against bonds between atoms of Mo or W, and favours moments in their place. In our tests on real crystals that kept such bonds, the U raised the energies above the hull of four oxides of the type A₂Mo₃O₈ by 90 to 125 meV per atom, but those of two other oxides by under 40. There are such bonds in this crystal, whose energy above the hull may therefore be much too high, unless the competing phases have them too."]}, "run_times": {"relaxation_and_ground_state": ["The learned potential PET-MAD, first guess at the structure, which DFT may not use (26 atoms): 16 s on 4 vCPUs (AMD EPYC).", "Our DFT code, r²SCAN+U single point, 2 runs (26 atoms): 49 s (48 k-points, spin-polarised) and 91 s (196 k-points) on 4 vCPUs (Intel Xeon).", "Our DFT code, r²SCAN+U relaxation (26 atoms, 48 k-points, 6 steps): 9 s on 16 vCPUs (Intel Xeon).", "Our DFT code, r²SCAN+U single point with band energies, 2 runs (26 atoms, 196 k-points): 18 s (bands at 49 k-points) and 32 s (bands at 17 k-points) on 16 vCPUs (Intel Xeon).", "Together these used 26 vCPU-minutes."]}}